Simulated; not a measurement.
{"formula": "Bi16O25", "space_group": "I-42m", "property": "effective masses", "method": {"name": "r²SCAN without spin–orbit coupling or phonons, as the bare bands' conductivity masses, averaged over each edge's carriers at 300 K", "program": "The DFT code and BoltzTraP2 26.3.1", "known_error": "We have no test on magnets or on bands as narrow as its electrons' and holes', whose masses depend strongly on the functional, and whose real carriers often hop as small polarons."}, "notes": ["A carrier's mass is the harmonic mean over directions.", "The distance to the next band is the least at one k-point, among the states within 0.1 eV of the edge.", "A density-of-states mass is that of one band with both spins which would hold as many carriers.", "The moments are held in their order, which a real crystal may have lost at 300 K. Another order, even of nearly the same energy, can halve or double a heavy mass.", "The calculated cell is nearly 2 copies of a smaller one. That folds the bands, so the next band can be the same one, brought from another wavevector.", "The remaining notes are on the crystal's structure and ground state.", "Where the moments lie on non-metals, the gap in r²SCAN can be far narrower than a hybrid functional's.", "r²SCAN can choose the wrong magnetic order, or give one to a crystal that really has none."], "caution": "Some of these results are doubtful; see the notes after them.", "structure": {"cell": {"a": 11.036, "c": 11.213}, "sites": [["Bi", "8i", 0.124, 0.124, 0.3741], ["Bi", "8i", 0.1313, 0.1313, 0.8849], ["Bi", "16j", 0.1287, 0.371, 0.6296], ["O", "2a", 0, 0, 0], ["O", "8f", 0.2968, 0, 0], ["O", "8g", 0.3009, 0, 0.5], ["O", "8i", 0.2444, 0.2444, 0.2941], ["O", "8i", 0.2465, 0.2465, 0.5483], ["O", "16j", 0.0017, 0.1992, 0.7547]], "relaxed_in": "r²SCAN", "starting_structure": "a calculated one from the Materials Project"}, "values": {"electron_mass_mₑ": 9.0, "electron_masses_by_direction_mₑ": {"in the ab plane": 8.2, "along c": 11}, "electron_density_of_states_mass_mₑ": 4.6, "effective_density_of_conduction_states_at_300_K_per_cm3": 2.4e+20, "distance_to_the_next_conduction_band_of_its_spin_eV": 0.0, "distance_to_the_conduction_bottom_of_the_other_spin_eV": 1.41, "hole_mass_mₑ": 5.7, "hole_masses_by_direction_mₑ": {"in the ab plane": 5.6, "along c": 6.1}, "hole_density_of_states_mass_mₑ": 2.5, "effective_density_of_valence_states_at_300_K_per_cm3": 1e+20, "distance_to_the_next_valence_band_of_its_spin_eV": 0.17, "distance_to_the_valence_top_of_the_other_spin_eV": 0.12}, "ground_state": {"method": "r²SCAN", "program": "dft", "energy_above_hull_meV_per_atom": 45, "magnetic_order": "ferromagnetic"}, "notes_on_the_results": {"notes": ["Two bands of one spin meet at the conduction bottom, to within 5 meV.", "The gap of these bands, 0.22 eV, is well under HSE06's, 0.55, so their edges may be other states than the real ones, or have other shapes.", "The remaining notes are on the crystal's structure and ground state.", "The ground state's band edges weren't searched for again with spin–orbit coupling, so its gap with that may be too wide."]}, "run_times": {"this_property": ["r²SCAN single point with band energies, 7 runs (41 atoms, 4×4×4 k-mesh, spin-polarised): from 61 s (bands at 17 k-points) to 6.6 min (bands at 160 k-points) on 16 vCPUs (AMD EPYC), summing to 23 min.", "BoltzTraP2, band interpolation and Boltzmann transport (41 atoms, 11 bands, 74 irreducible k-points): 6 s on 4 vCPUs (AMD EPYC).", "Together these used 6.2 vCPU-hours."]}}